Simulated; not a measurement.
{"formula": "NbV3Sn2C2", "space_group": "P3m1", "property": "Bader charges", "method": {"name": "r²SCAN, with Bader's analysis of the density", "program": "our DFT code", "known_error": "In our tests on over 100 crystals, our DFT code's and VASP's mean charges of an element differed by 0.01 e in the median, and by about 0.3 e at most, in perchlorates, where our DFT code's match a calculation with all the electrons."}, "notes": ["A Bader charge is not an oxidation state: in a salt it's usually smaller, and in an alloy it also counts how the atoms share the space.", "Our own script averages the atoms' charges, and gives any maximum of the density on a bond between two like atoms of a non-metal or metalloid to those atoms.", "Electrons between the atoms, as in an electride, count as an atom's unless the density has a maximum there.", "The values leave out spin–orbit coupling.", "The remaining notes are on the crystal's structure and ground state.", "r²SCAN puts grey tin, the reference for Sn, about 0.1 eV per atom too far below white tin, the metal (against the real difference in Mehl et al., arXiv:2010.07168). So a metal's formation energy can be about 0.1 eV too high for each Sn atom, as our fit to measured intermetallics also finds, with a wide scatter. That changes its energy above the hull only where elemental Sn is a competing phase."], "caution": "The crystal's structure or ground state is in some doubt; see the notes after the results.", "structure": {"cell": {"a": 3.145, "c": 13.162}, "sites": [["Nb", "1a", 0, 0, 0], ["V", "1a", 0, 0, 0.3496], ["V", "1b", "1/3", "2/3", 0.4955], ["V", "1b", "1/3", "2/3", 0.8343], ["Sn", "1a", 0, 0, 0.6658], ["Sn", "1b", "1/3", "2/3", 0.1804], ["C", "1c", "2/3", "1/3", 0.4226], ["C", "1c", "2/3", "1/3", 0.9064]], "relaxed_in": "r²SCAN", "starting_structure": "a calculated one from the Open Quantum Materials Database"}, "values": {"mean_charges_e": {"Nb": 1.23, "V": 1.23, "Sn": -0.62, "C": -1.85}, "mean_basin_volumes_Å3": {"Nb": 13.7, "V": 9.7, "Sn": 23.4, "C": 11.6}}, "ground_state": {"method": "r²SCAN", "program": "our DFT code", "energy_above_hull_meV_per_atom": 42, "magnetic_order": "antiferromagnetic", "kind_of_order_is_decided_in_this_method": false}, "notes_on_the_results": {"notes": ["The remaining notes are on the crystal's structure and ground state.", "The magnetic order is undecided, since the lowest states are too close to rank with confidence. Only some starts reach its moments, and DFT often gives such a metal moments that the real one lacks, so this one's may not be real."]}, "run_times": {"this_property": ["Our DFT code, r²SCAN single point with Bader charges (16 atoms, 486 k-points, spin-polarised): 52 s on 16 vCPUs (AMD EPYC)."]}}